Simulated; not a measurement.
{"formula": "C10H6F3LiN6", "space_group": "P-1", "property": "refractive index and optical absorption", "method": {"name": "r²SCAN+rVV10 by independent particles, moved to HSE06's gap, without excitons, local fields, phonons or spin–orbit coupling", "program": "dft", "known_error": "In our tests on three crystals of molecules or rare-gas atoms the refractive index was 6 to 9% too high, partly because their relaxed cells are denser than the measured ones."}, "notes": ["Local fields, which are strong in a molecule or a molecular ion, would lower the index most along its bonds, and can halve the birefringence.", "The onsets rest on HSE06's gap, which is too narrow in such crystals, and leave out excitons, which lower a real edge and so take back much of that error, or reverse it. In our two tests, that gap lay 0.3 and 0.4 eV above the measured edge of absorption.", "The remaining notes are on the crystal's structure and ground state.", "In a crystal of molecules, the gap in r²SCAN+rVV10 was typically 35 to 45% narrower than by G₀W₀ in our tests."], "caution": "Some of these results are doubtful; see the notes after them.", "values": {"refractive_index_at_long_wavelengths": 1.64, "electronic_permittivity": 2.68, "refractive_index_at_589_nm": 1.67, "refractive_index_at_589_nm_by_polarisation": {"at 40° from c": 1.52, "at 25° from b": 1.71, "at 48° from a": 1.78}, "birefringence_at_long_wavelengths": 0.233, "birefringence_at_589_nm": 0.259, "abbe_number": 26, "onset_of_direct_absorption_at_1_per_μm_eV": 4.73, "onset_above_band_gap_eV": 0.17, "onset_of_direct_absorption_at_10_per_μm_eV": 4.76, "direct_absorption_at_589_nm_per_μm": 0, "efficiency_of_an_ideal_solar_cell_0.5_μm_thick_by_direct_absorption_percent": 0.0}, "structure": {"cell": {"a": 8.336, "b": 8.564, "c": 10.082, "alpha": 99.86, "beta": 100.43, "gamma": 114.91}, "sites": [["Li", "2i", 0.2334, 0.4598, 0.256], ["C", "2i", 0.1422, 0.8826, 0.4746], ["C", "2i", 0.1643, 0.6044, 0.7501], ["C", "2i", 0.1582, 0.0604, 0.8575], ["C", "2i", 0.1985, 0.2073, 0.9741], ["C", "2i", 0.2931, 0.8315, 0.1439], ["C", "2i", 0.3178, 0.0096, 0.5643], ["C", "2i", 0.3365, 0.6004, 0.7574], ["C", "2i", 0.3591, 0.2719, 0.4692], ["C", "2i", 0.4133, 0.1896, 0.5644], ["C", "2i", 0.4354, 0.8599, 0.2718], ["N", "2i", -0.0039, 0.788, 0.3992], ["N", "2i", 0.0263, 0.6064, 0.7455], ["N", "2i", 0.2309, 0.3244, 0.068], ["N", "2i", 0.3112, 0.3357, 0.3886], ["N", "2i", 0.4169, 0.9797, 0.6696], ["N", "2i", 0.4276, 0.727, 0.3286], ["H", "2i", 0.036, 0.9412, 0.8556], ["H", "2i", 0.1315, 0.0959, 0.7597], ["H", "2i", 0.2736, 0.0301, 0.8668], ["H", "2i", 0.331, 0.5303, 0.6544], ["H", "2i", 0.3587, 0.5291, 0.833], ["H", "2i", 0.4489, 0.7367, 0.7883], ["F", "2i", 0.1511, 0.6671, 0.1035], ["F", "2i", 0.2267, 0.9504, 0.1632], ["F", "2i", 0.3665, 0.8562, 0.0348]], "relaxed_in": "r²SCAN+rVV10", "starting_structure": "a measured one from the Crystallography Open Database"}, "ground_state": {"method": "r²SCAN+rVV10", "program": "dft", "energy_above_hull_meV_per_atom": 373, "magnetic_order": "none"}, "notes_on_the_results": {"notes": ["Every transition is moved up by 0.81 eV, which makes the least direct gap 4.57 eV, as in HSE06. That is also its band gap.", "The transition across r²SCAN+rVV10's least direct gap, at Γ, is forbidden or nearly so: its Kane energy 2|p|²/m is under 0.01 eV. The first transition at that point whose mean Kane energy is 1 eV or more lies 0.25 eV higher.", "Some polarisation reaches 1 per μm at 4.58 eV, but from 5.16 to 5.65 eV none does, and only at 5.74 eV do they all. The first polarisation lies at 24° from a and the last at 35° from a, 49° apart. In between, the strongest absorption falls back to 0.00 per μm, at 5.24 eV.", "Up to 12 eV, the mean ε₂, smoothed by 0.1 eV, has 5 peaks, of which the lowest in energy and the most prominent are 4.5 at 4.8 eV, 5.4 at 5.9 eV, 2.5 at 8.4 eV and 6.5 at 9.2 eV.", "A weaker band lies below the main absorption, and the onset at 1 per μm may be either's.", "The remaining notes are on the crystal's structure and ground state.", "Its volume ends 7% smaller than in the measured structure from which it began. The calculation leaves out thermal and zero-point expansion."]}, "run_times": {"this_property": ["HSE06 single point with band energies (52 atoms, 12 k-points, bands at 6 k-points): 23 s on 32 vCPUs (Intel Xeon).", "r²SCAN+rVV10 single point with independent-particle optics (52 atoms, 36 k-points, 240 bands, k·p interpolation between the k-points): 33 s on 16 vCPUs (AMD EPYC).", "r²SCAN+rVV10 single point with independent-particle optics (52 atoms, 36 k-points, 1 k-point for the optics, 84 empty bands): 25 s on 16 vCPUs (AMD EPYC).", "Together these used 28 vCPU-minutes."]}}